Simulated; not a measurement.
{"title": "the first reaction of Cl• near the Ge–Ge back bond of (*Ge)GeCl₃, on Ge(100)-(2×1), with one H on each dimer atom (after 2 HCl)", "sort": "an etchant's first reaction at a bond", "process": "chemical etching, by neutral molecules or atoms in a vacuum, with no ions, light or solvent", "equation": "the surface + Cl(g) → Cl (on the site's own Ge49), with none of the surface's bonds parted", "notation": "A star marks an atom that is bound to the rest of the solid, a dot a dangling bond, and (g) one molecule or atom in the gas.", "surface": "Ge(100)-(2×1), with one H on each dimer atom. On the reacting Ge atom, Cl took the place of H. The surface had already been through (*Ge)₂(*GeH)GeCl + HCl(g) → (*Ge)₂GeCl₂ + *GeH₂. Then came (*Ge)₂GeCl₂ + HCl(g) → (*Ge)GeCl₃ + *GeH. Each earlier step gave the lowest such product that a search found, whatever its barrier.", "molecules": ["Cl, chlorine atom"], "method": {"slab": "The slab was cut from the bulk crystal, with 7 atomic layers and an H-capped back. The lowest 2 layers and their H are held. For this record DFT relaxed all but the 32 held atoms of the slab's 84 (Ge₅₆H₂₅Cl₃), in a periodic cell of 11.31 by 11.31 Å at 90° (1.28 nm²) that is 27.5 Å high.", "dft": "Plane-wave PAW DFT, with a cutoff of 510 eV (around which the plane waves fade out), a 2×2 mesh of k-points shifted from Γ by 0.5 and 0.5 of a step, Gaussian smearing of 0.01 eV and a dipole correction. Each gas is one molecule in a box, at the same cutoff. Structures were converged on r²SCAN+rVV10's own forces, to 0.03 eV/Å unless a doubt says otherwise, by our optimiser, in which a learned potential only chooses the next point. Each energy is then a single point with a search for lower electronic states, magnetic ones included. The values in HSE06-D3(BJ), rev-vdW-DF2 and RPBE are such single points on r²SCAN+rVV10's structures, and not those methods' own minima or saddles. RPBE has no dispersion term, so can put a state that dispersion binds, as it does a large adsorbed molecule, far too high.", "search": "Paths were searched with the potential PET-MAD (PET-MAD-S 1.6, learned from r²SCAN without spin), with D3(BJ) added. From 2 choices of reacting atoms it relaxed 117 poses with the bonds half made, tried to climb from 13 of them to saddles, and drove the bonds from 26 other starts, and found 13 paths, repeats included. The choices were of these sorts: at the reacting atom; at its neighbour. 5 of the lowest paths were then tried in DFT. The record gives one that runs downhill from the gas if there is one, and otherwise the lowest, preferring those without side reactions. Each saddle has a negative curvature in DFT, and was followed down on both sides. A lower path, or another reaction altogether, may exist. Any barrier between the gas and the path's start wasn't searched for in DFT. Beside those counts, a second search from 30 new starts, with another learned potential, offered DFT two further paths. Paths that begin after some other reaction were refused.", "zero_point_terms": "They are harmonic, from the vibrations of 7 atoms at and around the reacting bonds, with all the others held.", "warnings": "The optimiser's points go through the program's interface for dynamics, which can warn of a trajectory's energy whenever the search jumps to an unrelated structure. A real change of electronic state at a given structure shows against its single point, and is then listed as a doubt."}, "known_errors": ["For five abstractions of H from silanes and germane by H or Br atoms in the gas, whose measured activation energies are 0.03 to 0.22 eV, r²SCAN+rVV10 and HSE06-D3(BJ) gave no barrier, and CCSD(T) on r²SCAN+rVV10's paths was 67% too low, so all missed our mark. The highest step of one atom's removal didn't predict the measured activation energies of eight whole etches of Si and SiO₂, and missed our mark. Three of those, all by halogens or their atoms, had a stage for which no path to a stable product was found, and the other five were off by 0.8 eV on average (about 80%).", "In a random 44 steps with a whole barrier, a harder search from another seed moved that by a mean 0.04 eV (3%), and lowered no highest saddle by over 0.05 eV, but in two it found only a barrier 0.3 or 0.5 eV (5 or 48%) higher. Of eight with a partial or stray path, it lowered one by 1.05 eV (75% of those barriers' mean). Of 11 with no barrier, it gave a saddle in one. ", "Energies are electronic ones, extrapolated to no smearing, with no zero-point, thermal or entropy terms and no spin–orbit coupling. They hold for this slab and coverage, and the slab's size wasn't varied for this case.", "A surface that earlier steps prepared may not be in its lowest form. ", "Only this bond was searched, so the etchant may react more easily at another. "], "doubts": ["Semilocal DFT spreads an unpaired electron too widely, which usually lowers a radical's barriers, and can remove them.", "Spin–orbit coupling is left out. It lowers a free halogen atom more than a bound one, so energies from the gas are too low, slightly for Cl and most for I.", "Some of these results are doubtful; see the notes after them."], "reacting_bonds": {"mechanism_searched": "A search for the cleavage of just this bond found no path from the whole etchant and surface. So this one asked only for the radical's binding to either of its atoms, and the equation tells what followed. A further try then did find a path for that cleavage, which has a record of its own.", "how_the_search_began": "at the reacting atom", "bonds_to_form": ["Ge49–Cl85"]}, "outcome": "One saddle was found on the path. The etchant first binds elsewhere (Ge43–Cl85), so the path starts from there.", "values": [{"quantity": "barrier, from where the etchant first binds", "definition": "The energy of the saddle less that of the path's start.", "eV": {"r²SCAN+rVV10": 0.23, "HSE06-D3(BJ)": 0.27, "rev-vdW-DF2": 0.14, "RPBE": 0.19}, "agreement": "The slab's 3 methods with dispersion span 0.13 eV, or 57% of r²SCAN+rVV10's value.", "zero_point_term_to_add_eV": {"r²SCAN+rVV10": -0.01}}, {"quantity": "saddle's energy from the gas", "definition": "The energy of the saddle less that of the reactants apart. It's negative where the saddle lies below the gas's level.", "eV": {"r²SCAN+rVV10": -1.23, "HSE06-D3(BJ)": -0.96, "rev-vdW-DF2": -1.53, "RPBE": -0.91}, "agreement": "The slab's 3 methods with dispersion agree on the sign, and span 0.57 eV, or 46% of r²SCAN+rVV10's value. RPBE, without dispersion, has the same sign as r²SCAN+rVV10.", "zero_point_term_to_add_eV": {"r²SCAN+rVV10": 0.01}}, {"quantity": "reverse barrier, for a part of the step", "definition": "The energy of the saddle less that of the path's end.", "eV": {"r²SCAN+rVV10": 0.16, "HSE06-D3(BJ)": 0.16, "rev-vdW-DF2": 0.11, "RPBE": 0.1}, "agreement": "The slab's 3 methods with dispersion span 0.05 eV, or 31% of r²SCAN+rVV10's value.", "zero_point_term_to_add_eV": {"r²SCAN+rVV10": -0.01}}, {"quantity": "reaction energy", "definition": "The energy of the path's end less that of the reactants apart. It's negative where the step releases energy. The product is the minimum in which this path ends, and may not be the lowest.", "eV": {"r²SCAN+rVV10": -1.39, "HSE06-D3(BJ)": -1.12, "rev-vdW-DF2": -1.64, "RPBE": -1.01}, "agreement": "The slab's 3 methods with dispersion agree on the sign, and span 0.52 eV, or 37% of r²SCAN+rVV10's value. RPBE, without dispersion, has the same sign as r²SCAN+rVV10.", "zero_point_term_to_add_eV": {"r²SCAN+rVV10": 0.03}}], "states": {"about": "All of these are r²SCAN+rVV10's, unless a key names another method. An atom's number is its place in the cell, and a bonded neighbour is any atom within about 1.3 times the sum of the covalent radii, which at a saddle can be a mere contact. Energies count from the surface before the step, with any arriving gas far away. An imaginary wavenumber is from DFT's curvature along a direction that the optimiser's model gave, so its size is a lower limit. Bader's charges are left out where their basins were doubtful, and on a slab with covalent bonds between like atoms, where their signs can mislead. Löwdin's are on another scale, and are too positive by the electrons that their orbitals miss, as their mean shows. Atoms' moments are Hirshfeld's. A slab's gap and edges are those of the whole thin slab at its k-points, surface states and underside included, so they aren't the material's own. Those points omit Γ, so they can overstate even the slab's gap, and serve only to compare states. The dipole is the whole cell's, and is positive where its positive end is on top.", "in_order": [{"state": "the surface before the step", "is": "a minimum", "bonded_neighbours_Å": {"Ge49": "Cl80 2.17, Cl83 2.18, Cl81 2.18, Ge41 2.51"}, "loewdin_charges_e": {"Ge49": 0.73, "mean of all atoms": 0.03}, "gap_eV": {"r²SCAN+rVV10": 1.47, "HSE06-D3(BJ)": 1.87}, "band_edges_from_the_vacuum_eV": {"r²SCAN+rVV10": {"highest_filled": -5.47, "lowest_empty": -4.01}, "HSE06-D3(BJ)": {"highest_filled": -5.66, "lowest_empty": -3.79}}, "dipole_e_Å": -0.38}, {"state": "the arriving gas", "is": "an atom of Cl", "bonded_neighbours_Å": {"Cl85": "none"}, "loewdin_charges_e": {"Cl85": 0.01, "mean of all atoms": 0.01}, "moments_muB": {"molecule": 1.0, "Cl85": 1.0}}, {"state": "the path's start", "is": "a minimum", "energy_eV": -1.46, "lengths_Å": {"Ge49–Cl85": 3.84}, "bonded_neighbours_Å": {"Ge49": "Cl83 2.17, Cl81 2.17, Cl80 2.19, Ge41 2.56", "Cl85": "Ge43 2.35"}, "loewdin_charges_e": {"Ge49": 0.73, "Cl85": -0.33, "mean of all atoms": 0.03}, "gap_eV": {"r²SCAN+rVV10": 0.0, "HSE06-D3(BJ)": 0.0}, "dipole_e_Å": -0.62, "other_bonds_since_the_reactants": "Ge43–Cl85 formed"}, {"state": "the saddle", "is": "a saddle", "energy_eV": -1.23, "lengths_Å": {"Ge49–Cl85": 2.95}, "imaginary_wavenumber_per_cm": 70, "bonded_neighbours_Å": {"Ge49": "Cl83 2.17, Cl81 2.18, Cl80 2.23, Ge41 2.57", "Cl85": "none"}, "loewdin_charges_e": {"Ge49": 0.73, "Cl85": -0.41, "mean of all atoms": 0.03}, "gap_eV": {"r²SCAN+rVV10": 0.0, "HSE06-D3(BJ)": 0.0}, "dipole_e_Å": -0.75}, {"state": "the path's end", "is": "a minimum", "energy_eV": -1.39, "lengths_Å": {"Ge49–Cl85": 2.39}, "bonded_neighbours_Å": {"Ge49": "Cl83 2.18, Cl81 2.20, Cl80 2.35, Cl85 2.39, Ge41 2.56", "Cl85": "Ge49 2.39"}, "loewdin_charges_e": {"Ge49": 0.76, "Cl85": -0.36, "mean of all atoms": 0.03}, "gap_eV": {"r²SCAN+rVV10": 0.0, "HSE06-D3(BJ)": 0.0}, "dipole_e_Å": -0.85}]}, "structures": {"about": "Positions in Å of the reacting groups and the atoms that hold them, with the vacuum along +z. The minima and saddles are r²SCAN+rVV10's. The slab is periodic in its plane, so two bonded atoms may be printed a cell apart.", "the path's start": "Ge41 4.21 4.12 14.15; Ge43 4.28 9.81 14.35; Ge49 5.01 4.85 16.48; Cl80 5.22 3.09 17.76; Cl81 6.71 5.93 17.30; Cl83 3.22 5.83 17.22; Cl85 5.44 8.64 16.02", "the saddle": "Ge41 4.21 4.12 14.24; Ge43 4.12 9.91 14.04; Ge49 5.00 4.92 16.55; Cl80 5.38 2.97 17.56; Cl81 6.75 5.86 17.45; Cl83 3.18 5.52 17.57; Cl85 4.93 7.73 15.65", "the path's end": "Ge41 4.21 4.14 14.26; Ge43 4.11 9.95 13.99; Ge49 4.96 5.10 16.51; Cl80 5.51 2.95 17.26; Cl81 6.77 5.84 17.51; Cl83 3.18 5.22 17.77; Cl85 4.58 7.33 15.76"}, "notes_on_the_results": {"doubts": ["Another proposed path, which might be lower, came to nothing in DFT. The path has a hump, at which no saddle was found.", "One of the potential's lowest adsorbed complexes reacted as DFT relaxed it, by this step or another, so there may be a way with no barrier.", "In the path's start, the saddle and the path's end the total moment doesn't fit the number of electrons, since levels are partly filled over the k-points. That is no true spin state of one reacting site."]}, "run_times": ["r²SCAN+rVV10 relaxation, with the learned potential PET-MAD choosing the steps, 13 runs (80 to 85 atoms): 62 to 2,562 s each on 16 vCPUs (AMD EPYC, Intel Xeon, Intel Xeon 6975P-C).", "r²SCAN+rVV10 single point, with a search for lower electronic states, 21 runs (80 to 85 atoms): 122 to 1,239 s each on 16 vCPUs (AMD EPYC, AMD EPYC 9755, Intel Xeon, Intel Xeon 6975P-C, Intel Xeon Platinum 8259CL, Intel Xeon Platinum 8488C).", "search for the lowest product with the learned potential PET-MAD and D3(BJ), 3 runs (82 to 85 atoms): 62 to 196 s each on 16 vCPUs (AMD EPYC, Intel Xeon).", "r²SCAN+rVV10 relaxation of a molecule in the DFT code, with the learned potential PET-MAD choosing the steps, 5 runs (1 to 5 atoms): 11 to 75 s each on 8 vCPUs (AMD EPYC, AMD EPYC 9755, Intel Xeon).", "r²SCAN+rVV10 single point of a molecule in the DFT code, with a search for lower electronic states, 5 runs (1 to 5 atoms): 14 to 127 s each on 8 vCPUs (AMD EPYC, AMD EPYC 9755, Intel Xeon).", "relaxations with the learned potential PET-MAD and D3(BJ) (84 atoms): 230 s on 8 vCPUs (AMD EPYC).", "search for the step's paths with the learned potential PET-MAD and D3(BJ), 2 runs (85 atoms): 2,793 to 2,953 s each on 16 vCPUs (AMD EPYC, Intel Xeon).", "starts for a second search with the learned potential PET-MAD and D3(BJ), 2 runs (85 atoms): 102 to 127 s each on 8 vCPUs (AMD EPYC, Intel Xeon).", "searches for saddles and their ends with a learned potential, and not DFT, 2 runs (85 atoms): 33 to 255 s each on one shared H100.", "single points on a second search's paths with the learned potential PET-MAD and D3(BJ), 2 runs (85 atoms): 61 to 64 s each on 4 vCPUs (AMD EPYC, Intel Xeon).", "r²SCAN+rVV10 search for saddles and their ends in the DFT code, with the learned potential PET-MAD choosing the steps, 3 runs (85 atoms): 4,812 to 29,373 s each on 16 vCPUs (AMD EPYC, Intel Xeon Platinum 8259CL).", "first guesses at the step's saddles with the learned potential PET-MAD and D3(BJ) (85 atoms): 110 s on 16 vCPUs (Intel Xeon).", "relaxations with a learned potential, and not DFT (80 atoms): 7 s on one shared H100.", "checks of the proposed structures with the learned potential PET-MAD and D3(BJ) (85 atoms): 38 s on 8 vCPUs (AMD EPYC).", "rev-vdW-DF2 single point of a molecule in the DFT code, with a search for lower electronic states, 2 runs (1 to 5 atoms): 12 to 102 s each on 8 vCPUs (AMD EPYC).", "RPBE single point of a molecule in the DFT code, with a search for lower electronic states, 2 runs (1 to 5 atoms): 7 to 35 s each on 8 vCPUs (AMD EPYC).", "HSE06-D3(BJ) single point of a molecule in the DFT code, with a search for lower electronic states, 2 runs (1 to 5 atoms): 16 to 33 s each on 8 vCPUs (AMD EPYC).", "rev-vdW-DF2 single point, with a search for lower electronic states, 2 runs (80 to 84 atoms): 72 to 94 s each on 16 vCPUs (AMD EPYC).", "RPBE single point, with a search for lower electronic states, 2 runs (80 to 84 atoms): 143 to 150 s each on 16 vCPUs (AMD EPYC, Intel Xeon 6975P-C).", "HSE06-D3(BJ) single point, with a search for lower electronic states, 2 runs (80 to 84 atoms): 24 to 38 s each on one H100.", "r²SCAN+rVV10 force constants by finite differences in the DFT code, 12 runs (80 to 85 atoms): 982 to 4,468 s each on 16 vCPUs (AMD EPYC 9755).", "r²SCAN+rVV10 force constants by finite differences in the DFT code, 2 runs (1 to 5 atoms): 77 to 80 s each on 8 vCPUs (AMD EPYC).", "rev-vdW-DF2 single points on 3 structures in the DFT code, with a search for lower electronic states (85 atoms): 585 s on 16 vCPUs (Intel Xeon 6975P-C).", "RPBE single points on 3 structures in the DFT code, with a search for lower electronic states (85 atoms): 591 s on 16 vCPUs (AMD EPYC 9755).", "HSE06-D3(BJ) single points on 3 structures in the DFT code, with a search for lower electronic states (85 atoms): 63 s on one H100.", "search for open lines to the bond with the learned potential PET-MAD and D3(BJ) (85 atoms): 556 s on 16 vCPUs (AMD EPYC).", "r²SCAN+rVV10 search for a direct attack in the DFT code, with the learned potential PET-MAD choosing the steps, 5 runs (85 atoms): 3,527 to 15,225 s each on 16 vCPUs (AMD EPYC 9755, Intel Xeon 6975P-C).", "rev-vdW-DF2 single points on 6 structures in the DFT code, with a search for lower electronic states (85 atoms): 1,556 s on 16 vCPUs (Intel Xeon 6975P-C).", "RPBE single points on 6 structures in the DFT code, with a search for lower electronic states (85 atoms): 1,619 s on 16 vCPUs (Intel Xeon Platinum 8488C).", "HSE06-D3(BJ) single points on 6 structures in the DFT code, with a search for lower electronic states (85 atoms): 230 s on one H100.", "single points of a molecule or a capped cluster in HSE06-D3(BJ), ωB97M-V, r²SCAN+rVV10, in a triple-zeta basis, in the DFT code, 4 runs (1 to 18 atoms): 4 to 160 s each on 8 vCPUs (AMD EPYC, AMD EPYC 9755)."]}